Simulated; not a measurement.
{"formula": "P2S7", "space_group": "P-1", "property": "phonon spectrum", "method": {"name": "harmonic phonons by finite displacements in r²SCAN+rVV10", "program": "The DFT code for the forces and phonopy 4.13 for the interpolation, with our own scripts for the force constants and sums", "known_error": "In our tests of r²SCAN on insulators without moments, the highest optical frequency at Γ, without any longitudinal shift, was typically 1.3% from the measured one (91 crystals) and the entropy at 298 K 1.2% (62), with nine in ten within about 6 and 4%, but one soft polar mode was 30% too low."}, "notes": ["The force constants are from frozen waves at 8 distinct wavevectors, on a superlattice that is at least 12 Å across.", "The LO–TO splitting is from Born charges and ε∞ found by perturbation theory with r²SCAN.", "The sums over the modes are given whether or not the crystal survives to each temperature, and leave out anharmonicity and thermal expansion.", "An instability between the calculated wavevectors could be missed, as could a weak one to a uniform strain.", "The Debye temperature is that of a Debye spectrum with the same mean frequency, and can lie far from the usual one, which rests on the sound waves.", "Wavevectors q are in the reciprocal axes of the conventional cell.", "The remaining notes are on the crystal's structure and ground state.", "The gap in r²SCAN+rVV10 is typically 20 to 30% too narrow, by our tests."], "caution": "Some of these results are doubtful; see the notes after them.", "structure": {"cell": {"a": 6.018, "b": 6.497, "c": 11.102, "alpha": 82.86, "beta": 89.82, "gamma": 85.2}, "sites": [["P", "2i", 0.0546, 0.1703, 0.0644], ["P", "2i", 0.3698, 0.198, 0.5056], ["S", "2i", 0.1567, 0.8474, 0.087], ["S", "2i", 0.1489, 0.7716, 0.7863], ["S", "2i", 0.2426, 0.2507, 0.6774], ["S", "2i", 0.2836, 0.3618, 0.0487], ["S", "2i", 0.2728, 0.4318, 0.3891], ["S", "2i", 0.2834, 0.9, 0.472], ["S", "2i", 0.3747, 0.9915, 0.7872]], "relaxed_in": "r²SCAN+rVV10", "starting_structure": "a calculated one from the Materials Project"}, "values": {"has_imaginary_modes": false, "highest_frequency_cm-1": 726, "optical_frequencies_at_gamma_cm-1": [43, 50, 56, 68, 83, 85, 94, 95, 106, 121, 122, 126, 132, 142, 160, 161, 168, 172, 175, 176, 199, 207, 226, 227, 236, 246, 252, 265, 268, 272, 274, 360, 365, 366, 375, 400, 404, 407, 428, 465, 469, 487, 501, 520, 523, 532, 542, 669, 682, 692, 708], "frequencies_at_zone_boundary_cm-1": {"q = (0, 0, 1/2)": [25, 26, 27, 32, 48, 54, 69, 72, 85, 89, 96, 107, 118, 119, 136, 142, 147, 147, 164, 165, 172, 174, 187, 187, 216, 218, 233, 234, 248, 250, 266, 269, 273, 274, 361, 366, 366, 375, 402, 402, 423, 423, 467, 468, 495, 505, 520, 522, 532, 543, 670, 686, 693, 708], "q = (1/2, 0, 1/2)": [31, 44, 44, 53, 56, 60, 67, 79, 82, 91, 91, 102, 113, 122, 131, 136, 144, 156, 158, 165, 172, 173, 175, 204, 209, 224, 231, 233, 248, 253, 262, 266, 274, 275, 362, 364, 366, 375, 399, 405, 409, 425, 463, 474, 486, 503, 522, 526, 537, 540, 673, 687, 702, 707], "q = (0, 1/2, 0)": [37, 45, 48, 63, 65, 66, 69, 72, 89, 89, 95, 104, 113, 117, 122, 135, 139, 162, 169, 170, 176, 179, 184, 200, 210, 220, 223, 237, 247, 248, 265, 266, 268, 272, 360, 363, 366, 375, 397, 404, 409, 427, 466, 469, 494, 505, 520, 522, 531, 540, 674, 690, 706, 726], "q = (1/2, 1/2, 1/2)": [40, 50, 58, 65, 65, 70, 71, 75, 81, 88, 96, 99, 110, 119, 127, 137, 139, 160, 162, 167, 175, 179, 184, 201, 211, 220, 223, 236, 248, 249, 263, 268, 270, 272, 358, 360, 364, 375, 397, 405, 409, 426, 462, 472, 491, 505, 521, 524, 535, 540, 673, 685, 717, 722], "q = (0, 1/2, 1/2)": [42, 48, 52, 54, 60, 67, 73, 75, 86, 88, 96, 98, 110, 111, 134, 138, 148, 149, 167, 174, 176, 181, 189, 191, 215, 216, 230, 232, 247, 247, 265, 268, 268, 271, 360, 363, 366, 375, 398, 399, 420, 421, 466, 468, 499, 504, 520, 521, 533, 539, 675, 689, 708, 724], "q = (1/2, 0, 0)": [44, 44, 54, 57, 57, 62, 62, 68, 79, 82, 91, 107, 118, 123, 129, 135, 145, 148, 166, 169, 170, 171, 186, 187, 216, 220, 233, 235, 248, 249, 264, 266, 274, 275, 364, 364, 365, 375, 400, 401, 418, 420, 464, 470, 495, 497, 524, 524, 538, 540, 676, 686, 702, 706], "q = (1/2, 1/2, 0)": [52, 54, 61, 64, 64, 68, 74, 77, 79, 84, 86, 99, 113, 116, 132, 135, 145, 147, 167, 170, 176, 183, 189, 191, 213, 217, 232, 233, 246, 248, 262, 268, 270, 272, 358, 360, 364, 375, 399, 399, 419, 420, 464, 470, 497, 500, 522, 523, 536, 539, 675, 683, 716, 721]}, "dispersion_cm-1": {"(ζ, 0, 0)": {"ζ = 0": [0, 0, 0, 43, 50, 56, 68, 83, 85, 94, 96, 106, 121, 123, 126, 133, 142, 160, 161, 168, 172, 175, 177, 199, 207, 226, 227, 236, 246, 252, 266, 268, 272, 274, 362, 366, 366, 375, 400, 406, 407, 428, 465, 469, 491, 504, 520, 523, 534, 542, 678, 685, 692, 708], "ζ = 1/4*": [26, 32, 40, 45, 56, 58, 65, 77, 82, 91, 94, 106, 116, 125, 130, 133, 142, 153, 164, 170, 171, 174, 177, 195, 212, 224, 229, 236, 247, 251, 265, 266, 274, 274, 363, 365, 366, 375, 400, 402, 413, 425, 465, 470, 492, 501, 522, 524, 536, 541, 676, 685, 698, 708], "ζ = 1/2": [44, 44, 54, 57, 57, 62, 62, 68, 79, 82, 91, 107, 118, 123, 129, 135, 145, 148, 166, 169, 170, 171, 186, 187, 216, 220, 233, 235, 248, 249, 264, 266, 274, 275, 364, 364, 365, 375, 400, 401, 418, 420, 464, 470, 495, 497, 524, 524, 538, 540, 676, 686, 702, 706]}, "(0, ζ, 0)": {"ζ = 0": [0, 0, 0, 43, 49, 56, 68, 83, 86, 94, 95, 106, 121, 122, 126, 134, 142, 160, 161, 168, 172, 175, 180, 199, 207, 226, 227, 236, 246, 252, 265, 268, 272, 274, 362, 365, 366, 375, 400, 404, 407, 428, 465, 469, 492, 501, 520, 523, 532, 542, 672, 692, 707, 708], "ζ = 1/4*": [24, 29, 44, 48, 57, 59, 63, 82, 87, 91, 100, 102, 118, 120, 123, 135, 141, 161, 165, 169, 174, 178, 181, 200, 209, 223, 225, 236, 247, 250, 265, 268, 270, 273, 359, 363, 368, 376, 398, 404, 408, 427, 465, 469, 493, 503, 520, 523, 531, 541, 673, 693, 700, 721], "ζ = 1/2": [37, 45, 48, 63, 65, 66, 69, 72, 89, 89, 95, 104, 113, 117, 122, 135, 139, 162, 169, 170, 176, 179, 184, 200, 210, 220, 223, 237, 247, 248, 265, 266, 268, 272, 360, 363, 366, 375, 397, 404, 409, 427, 466, 469, 494, 505, 520, 522, 531, 540, 674, 690, 706, 726]}, "(0, 0, ζ)": {"ζ = 0": [0, 0, 0, 43, 49, 56, 68, 83, 85, 94, 95, 106, 121, 122, 126, 133, 145, 160, 161, 168, 172, 175, 176, 199, 208, 226, 227, 236, 246, 252, 267, 268, 272, 274, 361, 366, 366, 375, 400, 407, 416, 428, 465, 469, 494, 505, 520, 523, 532, 543, 670, 686, 692, 708], "ζ = 1/4*": [13, 14, 27, 38, 43, 62, 66, 77, 85, 93, 97, 107, 114, 123, 132, 137, 144, 155, 163, 166, 172, 175, 179, 195, 211, 224, 229, 236, 247, 252, 267, 269, 272, 274, 361, 366, 366, 375, 401, 405, 419, 426, 466, 469, 495, 505, 520, 523, 532, 543, 670, 686, 692, 708], "ζ = 1/2": [25, 26, 27, 32, 48, 54, 69, 72, 85, 89, 96, 107, 118, 119, 136, 142, 147, 147, 164, 165, 172, 174, 187, 187, 216, 218, 233, 234, 248, 250, 266, 269, 273, 274, 361, 366, 366, 375, 402, 402, 423, 423, 467, 468, 495, 505, 520, 522, 532, 543, 670, 686, 693, 708]}}, "density_of_states": {"bin_width_cm-1": 40, "percent_of_modes": [3, 12, 10, 8, 11, 8, 11, 0, 1, 8, 6, 4, 4, 7, 0, 0, 2, 5, 1]}, "mean_frequency_cm-1": 279, "mean_frequency_by_element_cm-1": {"P": 395, "S": 246}, "debye_temperature_of_the_mean_frequency_K": 535, "widest_gap_cm-1": 126, "branch_groups": [{"branches": 28, "range_cm-1": [0, 237], "kinetic_energy_percent": {"S": 88, "P": 12}}, {"branches": 2, "range_cm-1": [244, 253], "kinetic_energy_percent": {"S": 75, "P": 25}}, {"branches": 4, "range_cm-1": [262, 275], "kinetic_energy_percent": {"S": 81, "P": 19}}, {"branches": 3, "range_cm-1": [357, 368], "kinetic_energy_percent": {"S": 79, "P": 21}}, {"branches": 1, "range_cm-1": [375, 376], "kinetic_energy_percent": {"S": 52, "P": 48}}, {"branches": 4, "range_cm-1": [397, 428], "kinetic_energy_percent": {"S": 92}}, {"branches": 2, "range_cm-1": [462, 474], "kinetic_energy_percent": {"S": 86, "P": 14}}, {"branches": 2, "range_cm-1": [486, 510], "kinetic_energy_percent": {"S": 58, "P": 42}}, {"branches": 4, "range_cm-1": [519, 543], "kinetic_energy_percent": {"P": 58, "S": 42}}, {"branches": 4, "range_cm-1": [669, 726], "kinetic_energy_percent": {"P": 59, "S": 41}}], "zero_point_energy_meV_per_atom": 51.9, "vibrational_free_energy_meV_per_atom": {"50 K": 51, "100 K": 48, "200 K": 33, "298 K": 9, "600 K": -102, "1000 K": -307}, "vibrational_entropy_J_per_K_mol_atoms": {"50 K": 3.6, "100 K": 9.3, "200 K": 19.3, "298 K": 27.0, "600 K": 42.7, "1000 K": 55.0}, "isochoric_heat_capacity_J_per_K_mol_atoms": {"50 K": 5.7, "100 K": 11.2, "200 K": 17.7, "298 K": 20.7, "600 K": 23.7, "1000 K": 24.5}, "isochoric_specific_heat_at_298_K_J_per_g_K": 0.652, "mean_on_site_force_constant_N_per_m": {"P": 370, "S": 168}, "rms_displacement_along_one_axis_at_298_K_Å": null, "rms_displacement_along_one_axis_at_0_K_Å": null, "rms_displacement_by_axis_at_298_K_Å": null}, "ground_state": {"method": "r²SCAN+rVV10", "program": "dft", "energy_above_hull_meV_per_atom": 0, "magnetic_order": "none"}, "notes_on_the_results": {"notes": ["No mode is imaginary at the wavevectors that were calculated. Between them the interpolation dips to 6i cm⁻¹ in a few modes, which is probably its own error.", "The optical frequencies at Γ are without the shift of the longitudinal modes, which takes none above the highest.", "The zone's boundary is listed only where a wave doubles the cell. The softest mode there has 79% of its kinetic energy on S and 21% on P.", "The displacements are unsettled and may be far off, and the sums at 50 to 200 K are less sure than the rest, since they rest on the longest waves, which the interpolation makes too soft.", "The dispersion's lines are in the reciprocal axes of the conventional cell, and run from Γ up to the wave that doubles the primitive cell. A point with * is interpolated, which is least sure for the lowest branches, and can make a real mode imaginary. At ζ = 0 the longitudinal modes have their shift for that direction. Here the interpolation may well make the lowest modes too soft."]}, "run_times": {"this_property": ["r²SCAN+rVV10 single point, 244 runs: from 9 s (18 atoms, 64 k-points) to 40 s (36 atoms, 32 k-points) on 16 vCPUs (AMD EPYC), summing to 91 min.", "r²SCAN DFPT permittivity and Born charges with their ground state (18 atoms, 40 k-points, further k-points of its own for the field's response): 15 s on 16 vCPUs (AMD EPYC).", "phonopy, phonon spectrum and thermal properties from given force constants (18 atoms): 7 s on 4 vCPUs (AMD EPYC).", "phonopy, phonon density of states from given force constants (18 atoms): 3 s on 4 vCPUs (AMD EPYC).", "phonopy, phonon dispersion from given force constants (18 atoms): 2 s on 4 vCPUs (AMD EPYC).", "Together these used 24 vCPU-hours."]}}